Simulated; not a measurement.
{"formula": "BaMgGe", "space_group": "P2_13", "property": "spin–orbit splittings at the band edges", "method": {"name": "r²SCAN with spin–orbit coupling", "program": "dft", "known_error": "In our tests on 11 semiconductors with no atom heavier than tellurium, r²SCAN's split-off energies were typically 5% under the measured ones (in Carrier and Wei, arXiv:cond-mat/0403409), while its gaps are usually too narrow, and its spin splittings have had only one test against measurement (Sakano et al., arXiv:1205.3005)."}, "notes": ["The bands, and so the gap, were made self-consistent with spin–orbit coupling, with no atom moved.", "Coordinates of k are in the reciprocal axes of the conventional cell."], "caution": "The crystal's structure or ground state is in some doubt; see the notes after the results.", "structure": {"cell": {"a": 7.267}, "sites": [["Ba", "4a", 0.0849, 0.0849, 0.0849], ["Mg", "4a", 0.3988, 0.3988, 0.3988], ["Ge", "4a", 0.8091, 0.8091, 0.8091]], "relaxed_in": "r²SCAN", "starting_structure": "a calculated one from the Alexandria database"}, "values": {"r²SCAN_gap_without_the_coupling_eV": 0.79, "r²SCAN_gap_with_the_coupling_eV": 0.79, "valence_top_at": "near k = (0.5, 0.48, 0)", "conduction_bottom_at": "Γ", "valence_spin_splitting_meV": 8, "conduction_spin_splitting_meV": 0, "conduction_spin_splitting_coefficient_α_eV_Å": "under 0.05"}, "ground_state": {"method": "r²SCAN", "program": "dft", "energy_above_hull_meV_per_atom": 79, "magnetic_order": "none"}, "notes_on_the_results": {"notes": ["Without the coupling, neither edge is a threefold level that lies clear of the other bands, so no split-off energy is given.", "Spins at the valence edge: the next level's spin isn't opposed to the edge's. The edge and the nearest level with an opposed spin lie 8.3 meV apart. The edge lies 0.018 Å⁻¹ from M, where time reversal makes them meet, and 1.9 meV higher than the band there. At M the level is fourfold, or nearly, so no one linear coefficient describes it. In the directions that were tried, a step of 0.004 Å⁻¹ parts the two levels nearest the gap as an α of up to 0.06 eV Å would, which doesn't count.", "Spins at the conduction edge: the band's two branches lie within 1 meV of each other. Near Γ they have no splitting that is linear in k, or one with a coefficient under 0.05 eV Å. The fit gives about 0.018, which is too small to be resolved here.", "The remaining notes are on the crystal's structure and ground state.", "The crystal lies 79 meV per atom above another structure of this formula, a measured one (COD 9008328) in space group P4/nmm.", "At its size, the gap in r²SCAN is typically 20 to 40% too narrow, by our tests, and can be under half the real one."]}, "run_times": {"this_property": ["r²SCAN+SOC single point with band energies (12 atoms, 54 k-points, with a search for the band edges over many further k-points): 53 s on 16 vCPUs (AMD EPYC)."]}}